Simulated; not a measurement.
{"formula": "BaZrN2", "space_group": "P4/nmm", "property": "Seebeck coefficient against doping and temperature", "of": {"carriers": "electrons"}, "method": {"name": "Boltzmann equation at a constant relaxation time, on r²SCAN's bands with spin–orbit coupling", "program": "The DFT code and BoltzTraP2 26.3.1", "known_error": "In our only tests with gaps over 1 eV in r²SCAN, on three oxides and TiCoSb, whose gaps reach 2.2 eV, it fell short of all 14 measured coefficients, typically by a third. Our checks add no k-points between the lines that a note describes, so a value can occasionally be off by several times what they show, above all where many bands cross near an edge, as in a supercell."}, "notes": ["Each mass is that of one parabolic band with as many electrons and the same conductivity or Seebeck coefficient.", "While one sign of carrier conducts, the coefficient depends on how the relaxation time changes with energy, and not on its length. The second set of values has scattering in proportion to the density of states, which in doped crystals missed measurements by more, nearly always falling short, and sometimes had the wrong sign.", "Doping only moves the Fermi level in the static crystal's bands, which is crude at 10²¹ per cm³. Phonon drag and polarons are left out, and whether the crystal can be so doped or so heated isn't calculated.", "The remaining notes are on the crystal's structure and ground state.", "The gap in r²SCAN is typically 20 to 30% too narrow, by our tests."], "caution": "Some of these results are doubtful; see the notes after them.", "values": {"net_doping_per_cm3": [1e+18, 1e+19, 1e+20, 1e+21], "seebeck_coefficient_microvolt_per_K": {"300 K": [-458, -260, -76, null], "600 K": [-519, -321, -127, null], "900 K": [-557, -359, -165, null]}, "seebeck_coefficient_with_scattering_by_density_of_states_microvolt_per_K": {"300 K": [-453, -255, -70, null], "600 K": [-510, -312, -116, null], "900 K": [-541, -342, -144, null]}, "seebeck_coefficient_by_axis_microvolt_per_K": {"a": {"300 K": [-458, -260, -76, null], "600 K": [-519, -321, -127, null], "900 K": [-556, -358, -164, null]}, "c": {"300 K": [-398, -203, -62, null], "600 K": [-751, -572, -540, null], "900 K": [-1056, -868, -647, null]}}, "conductivity_over_relaxation_time_1e18_per_ohm_m_s": {"300 K": [0.083, 0.83, 7.8, null], "600 K": [0.079, 0.79, 7.5, null], "900 K": [0.075, 0.75, 7.2, null]}, "conductivity_over_relaxation_time_by_axis_1e18_per_ohm_m_s": {"a": {"300 K": [0.12, 1.2, 12, null], "600 K": [0.12, 1.2, 11, null], "900 K": [0.11, 1.1, 11, null]}, "c": {"300 K": [2.9e-05, 0.00026, 0.0014, null], "600 K": [2.9e-05, 0.00029, 0.0039, null], "900 K": [0.00021, 0.0022, 0.035, null]}}, "undoped_seebeck_coefficient_microvolt_per_K": {"600 K": -480, "900 K": -332}, "undoped_seebeck_coefficient_with_scattering_by_density_of_states_microvolt_per_K": {"600 K": -958, "900 K": -751}, "undoped_seebeck_coefficient_by_axis_microvolt_per_K": {"a": {"600 K": -506, "900 K": -347}, "c": {"600 K": 1418, "900 K": 935}}, "undoped_conductivity_over_relaxation_time_1e18_per_ohm_m_s": {"600 K": 9.8e-06, "900 K": 0.0018}, "undoped_conductivity_over_relaxation_time_by_axis_1e18_per_ohm_m_s": {"a": {"600 K": 1.5e-05, "900 K": 0.0026}, "c": {"600 K": 4e-07, "900 K": 6.3e-05}}, "undoped_carriers_of_each_sign_per_cm3": {"600 K": 87000000000000.0, "900 K": 1.7e+16}, "fermi_level_above_the_conduction_band_bottom_eV": {"300 K": [-0.08, -0.02, 0.09, null], "600 K": [-0.21, -0.08, 0.08, null], "900 K": [-0.35, -0.16, 0.05, null]}, "conductivity_mass_in_electron_masses": {"300 K": [0.34, 0.34, 0.36, null], "600 K": [0.36, 0.36, 0.37, null], "900 K": [0.38, 0.38, 0.39, null]}, "seebeck_mass_in_electron_masses": {"300 K": [0.76, 0.74, 0.56, null], "600 K": [0.61, 0.6, 0.52, null], "900 K": [0.55, 0.54, 0.5, null]}, "highest_power_factor_over_relaxation_time_1e10_W_per_m_K2_s": {"300 K": 6.8, "600 K": 13, "900 K": 21}, "doping_at_that_power_factor_per_cm3": {"300 K": 3e+19, "600 K": 6e+19, "900 K": 9e+20}, "seebeck_coefficient_at_that_power_factor_microvolt_per_K": {"300 K": -169, "600 K": -170, "900 K": -68}, "with_a_coefficient_of_at_least_100_microvolt_per_K": {"highest_power_factor_over_relaxation_time_1e10_W_per_m_K2_s": {"900 K": 20}, "doping_at_that_power_factor_per_cm3": {"900 K": 1e+20}, "seebeck_coefficient_at_that_power_factor_microvolt_per_K": {"900 K": -168}}, "gap_of_these_bands_eV": 1.41}, "structure": {"origin_choice": 2, "cell": {"a": 4.17, "c": 8.404}, "sites": [["Ba", "2c", 0.25, 0.25, 0.3481], ["Zr", "2c", 0.25, 0.25, 0.9124], ["N", "2a", 0.75, 0.25, 0], ["N", "2c", 0.25, 0.25, 0.6755]], "relaxed_in": "r²SCAN", "starting_structure": "a calculated one from the Materials Project"}, "ground_state": {"method": "r²SCAN", "program": "dft", "energy_above_hull_meV_per_atom": 0, "magnetic_order": "none"}, "notes_on_the_results": {"notes": ["The bands have a gap of 1.41 eV, against a gap of 1.47 eV without spin–orbit coupling.", "Within 0.3 eV of their bottom, the conduction bands have minima at Γ (one valley).", "The sums count the calculated bands' states within 1.2 eV of the band edges, with BoltzTraP2's limit on the Fermi function's argument (fd._FD_XMAX) set to 60. For the second set, our script finds the mean squared velocity at each energy in bins of 0.005 meV, on up to eight randomly shifted k-meshes.", "BoltzTraP2 interpolated the bands from 321 k-points that symmetry leaves distinct, and misses further points near the edges by about 1 meV. The crystal's lattice planes lie up to 8.4 Å apart, so each k-point near a band edge was put on a line of 12 across the zone, at right angles to those planes. As a check, the sums were repeated with lines of half as many, and with a Fourier series that is smoother from one line to the next, each time with other random shifts. That changes the given tables of Seebeck coefficients and conductivities by 3% or less, with a coefficient's size taken as at least 86 μV/K and at most 500.", "The undoped values hang on the gap, and the coefficient above all on the assumption that electrons and holes have the same relaxation time. At 600 and 900 K they hold only for a perfect crystal, since a real one's defects can outnumber so few carriers. At 300 K so few carriers cross the gap that they aren't given.", "A null Seebeck coefficient at one doping is where the Fermi level would lie over 0.5 eV beyond the gap, which wasn't calculated.", "The values without an axis are for grains of all orientations side by side. It can conduct under 5% as well along c as it does at best, so the coefficient there is of little use, and a few carriers of the other sign can set it.", "The highest power factor is sought among the dopings of 10¹⁷ to 10²¹ per cm³ that give the coefficient the carriers' own sign, and leave the Fermi level within 0.5 eV of the gap. At 900 K it is still rising at one of those limits. At 900 K its coefficient is under 100 μV/K in size, so the carriers' own conduction of heat would leave a poor thermoelectric.", "The remaining notes are on the crystal's structure and ground state.", "Learned potentials relaxed some other structures of this formula and put them higher, and DFT didn't calculate them, so one may still be lower."]}, "run_times": {"this_property": ["r²SCAN+SOC single point with band energies, 3 runs (8 atoms, 64 k-points): from 9 s (bands at 62 k-points) to 15 s (bands at 97 k-points) on 16 vCPUs (AMD EPYC), summing to 34 s.", "r²SCAN+SOC single point with band energies (8 atoms, 64 k-points, bands at 152 k-points): 81 s on 4 vCPUs (Intel Xeon).", "BoltzTraP2, band interpolation and Boltzmann transport, 3 runs (8 atoms, 8 bands): from 16 s to 19 s (both of those: 321 irreducible k-points) on 4 vCPUs (AMD EPYC), summing to 53 s.", "BoltzTraP2, band interpolation and search for valleys (8 atoms, 8 bands, 175 irreducible k-points): 3 s on 4 vCPUs (Intel Xeon).", "Together these used 18 vCPU-minutes."]}}